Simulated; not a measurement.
{"formula": "LuNi4Cd", "space_group": "F-43m", "property": "phonon-limited electrical resistivity", "method": {"name": "Harmonic phonons and their coupling to the electrons by linear response in r²SCAN, without spin–orbit coupling, and then the Boltzmann equation, whose result our own script scales to the converged plasma energy", "program": "dft", "known_error": "In our tests it gave 0.35 to 1.6 times the measured resistivities of 37 compounds, and typically 0.85 times."}, "notes": ["The mesh of phonons stands for a supercell 12 Å wide. The electrons' smearing of 0.4 eV, with which the phonons were calculated, can hide a weak charge-density wave. For the sums over the Fermi surface, the phonons and their coupling were interpolated onto a much denser mesh.", "The wire is a square one along an edge of the cubic cell, whose walls scatter every electron diffusely. Wires in other directions may differ: in our two tests on cubic metals, they gave up to 7% more in NiAl, and about twice as much in ReO₃.", "In our tests on 20 superconductors, λ in r²SCAN was typically 1.5 times the value inferred from experiment."], "caution": "Some of these results are doubtful; see the notes after them.", "values": {"resistivity_300K_microohm_cm": 11, "resistivity_rise_300K_percent_per_K": 0.37, "resistivity_77K_microohm_cm": 1.6, "resistivity_of_8nm_wire_along_best_of_three_axes_300K_microohm_cm": 29, "current_weighted_mean_free_path_300K_nm": 11, "drude_lifetime_300K_fs": 29, "electronic_thermal_conductivity_by_wiedemann_franz_300K_W_per_m_K": 64, "plasma_energy_eV": 3.8, "root_mean_square_fermi_speed_1e6_m_per_s": 0.34, "states_of_both_spins_at_fermi_level_per_eV_per_atom": 0.65, "electron_phonon_coupling_lambda": 0.14, "transport_electron_phonon_coupling": 0.15, "phonon_energy_below_which_half_of_the_transport_coupling_lies_meV": 19, "phonon_energy_below_which_half_of_the_resistivity_at_77K_lies_meV": 18}, "structure": {"cell": {"a": 6.901}, "sites": [["Lu", "4a", 0, 0, 0], ["Ni", "16e", 0.6242, 0.6242, 0.6242], ["Cd", "4c", 0.25, 0.25, 0.25]], "relaxed_in": "r²SCAN", "starting_structure": "a calculated one from the Materials Project"}, "ground_state": {"method": "r²SCAN", "program": "dft", "energy_above_hull_meV_per_atom": 0, "magnetic_order": "none", "kind_of_order_is_decided_in_this_method": false}, "notes_on_the_results": {"notes": ["In μΩ cm, the resistivity is 1207 times the transport coupling, λ_tr, over the square of the plasma energy in eV, times 0.95 for how fully 300 K excites the phonons, and times 0.96 for the rest: the current favours the states that scatter least, and the bands change within kT of the Fermi level. The rise with temperature and the value at 77 K are by Ziman's formula, which at 77 K lay 10 to 80% above the full Boltzmann equation in our tests.", "The mean free path isn't scaled to the converged plasma energy, and its convergence with the mesh for the Fermi surface wasn't checked. With an eighth of the points on the mesh for the Fermi surface, the resistivity comes out 2% lower, and the wire's differs by 1%. The full mesh's density of states is within 3% of the converged one. The phonons' own mesh wasn't refined. At q = (0.5, 0.5, 0.5) in the reciprocal axes of the cell that is given, where a distortion would double the primitive cell, the phonons are merely interpolated, so an instability there could be missed.", "The remaining notes are on the crystal's structure and ground state.", "A rougher run with a net moment of 1 μB held in the primitive cell lay 6.2 meV per atom lower, so a state with moments probably lies lower."]}, "run_times": {"this_property": ["r²SCAN single point, 2 runs (6 atoms): 6 s (5×5×5 k-mesh) and 11 s (10×10×10 k-mesh) on 4 vCPUs (AMD EPYC).", "r²SCAN relaxation (6 atoms, 8×8×8 k-mesh, 4 steps): 12 s on 4 vCPUs (AMD EPYC).", "r²SCAN DFPT electron–phonon coupling with its ground state, Boltzmann resistivity and Eliashberg equations (6 atoms, 432 k-points, 16-point q-mesh, 8,192-point fine k- and q-mesh): 15 min on 16 vCPUs (AMD EPYC).", "Together these used 3.9 vCPU-hours."]}}